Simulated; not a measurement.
{"formula": "NbTe4", "space_group": "P4/ncc", "property": "orbital make-up of the electronic states", "method": {"name": "r²SCAN+rVV10, with Löwdin's projections of the states", "program": "our DFT code", "known_error": "In our tests on 61 crystals, our DFT code and VASP agreed within 0.05 eV on a centre and 1 point on a share nine times in ten, but another choice of orbitals often changes a share by 10 to 60% of itself, and typically moves a centre by 0.1 eV, or by 0.3 for an early metal's d and 0.7 for a metal's p."}, "notes": ["Our DFT code projects the states on free atoms' orbitals, made orthogonal by Löwdin's method, and our own script averages over energy, so counts and shares are approximate.", "A shell's centre is the mean energy of the middle 80% of its filled states, over all its element's atoms, and its marks are the means around their 10% and 90% points. Its count includes its share of the bonds, so a formally empty shell has one too.", "Energies are from the Fermi level, and states are counted down to −17 eV. A shell may have gaps between its marks, so its centre is a mean and needn't be a level. Weight in a distant band can pull a mark far out, and the centre too.", "Densities of states are of both spins, and are converged to about 5%, except beside narrow peaks and in dips. Those at the Fermi level are averaged over about 0.1 eV, so beside a steep edge they take in its tail.", "The rest of the states lies in shells that aren't named, such as most elements' outer s, or in no orbital, as between the atoms. Most metals' empty p shells aren't projected on, so their neighbours' counts and shares take in part of that weight.", "These states are calculated without spin–orbit coupling, which would split Te 5p."], "structure": {"origin_choice": 2, "cell": {"a": 9.265, "c": 20.74}, "sites": [["Nb", "4c", 0.25, 0.25, 0.069], ["Nb", "4c", 0.25, 0.25, 0.2638], ["Nb", "4c", 0.25, 0.25, 0.4155], ["Te", "16g", 0.0062, 0.1653, 0.3354], ["Te", "16g", 0.011, 0.1569, 0.9969], ["Te", "16g", 0.0342, 0.1529, 0.6662]], "relaxed_in": "r²SCAN+rVV10", "starting_structure": "a calculated one from the Open Quantum Materials Database"}, "values": {"filled_shells": {"Nb 4d": {"electrons_per_atom": 4.3, "centre_eV": -2.76, "lower_mark_eV": null, "upper_mark_eV": -0.9}, "Te 5s": {"electrons_per_atom": 1.9, "centre_eV": -11.58, "lower_mark_eV": -13.2, "upper_mark_eV": -7.1}, "Te 5p": {"electrons_per_atom": 4.1, "centre_eV": -3.29, "lower_mark_eV": -6.1, "upper_mark_eV": -1.2}}, "states_at_the_fermi_level_per_eV_per_atom": 0.15, "mean_states_per_eV_per_atom_in_ranges_from_the_fermi_level": {"−1.5 to 0 eV": 0.53, "−0.3 to 0 eV": 0.12, "0 to 0.3 eV": 0.14, "0 to 1.5 eV": 0.46}, "shares_at_the_fermi_level_percent": {"Te 5p": 61, "Nb 4d": 29, "Te 5s": 6, "the rest": 3}, "states_at_the_fermi_level_per_eV_per_atom_of_its_element": {"Nb 4d": 0.22, "Te 5s": 0.012, "Te 5p": 0.11}}, "ground_state": {"method": "r²SCAN+rVV10", "program": "our DFT code", "energy_above_hull_meV_per_atom": 0, "magnetic_order": "none"}, "notes_on_the_results": {"notes": ["Part of Nb 4d lies far down, among the s bands, which pull its lower mark down to −7.6 eV, so that isn't given as a value.", "Within 1.5 eV of the Fermi level the density of states, per eV and atom and averaged over about 0.1 eV, is highest (1.16) at the lower end of that range. Within 1.5 eV of the Fermi level it is lowest (0.078) at −0.35 eV."]}, "run_times": {"this_property": ["Our DFT code, r²SCAN+rVV10 single point with density of states (60 atoms, 48 k-points, 196-point k-mesh for the density of states): 21 min on 16 vCPUs (AMD EPYC)."]}}